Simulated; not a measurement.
{"guest": "O", "face": "CoAl(110)", "about": "O in place of Co, from the face inwards. That bears on whether it gathers at the face of a growing film of CoAl, or is buried in it. The face was cut from the crystal with a = 2.84 Å, with Al and Co outermost. It's the face that NiAl and RhAl have lowest in rev-vdW-DF2, and its surface energy is 5% above that of CoAl's own lowest, (210), at the middle of the film's range of chemical potentials. In r²SCAN+rVV10 a thinner clean slab has a lower magnetic state, which isn't used.", "method": "Plane-wave PAW DFT in VASP 6.6.1, with its usual datasets at 450 eV. rev-vdW-DF2 made the structures, from the proposals of the learned potential PET-MAD. RPBE, BEEF-vdW and r²SCAN+rVV10 are single points on those, with all lengths scaled to each one's own lattice. The face is an ideal one, in a small cell with no other defect, and energies are electronic unless they say otherwise. The slab is Al36Co36, 10.1 Å thick with its lowest 24 atoms held, in a cell of 0.68 nm² by 23.5 Å. Its k-mesh is 3×3 for structures and 4×4 shifted for energies, which are extrapolated from a Gaussian smearing of 0.2 eV, and have a dipole correction. The slab's runs have no spin, and each state was tested for a magnet from one start in rev-vdW-DF2. Against rev-vdW-DF2's, lengths are +1.3% in RPBE, +0.7% in BEEF-vdW, -0.7% in r²SCAN+rVV10. The guest is counted from H2O less H2, in the gas, and the atom that it replaces from ferromagnetic solid Co, which needn't be in equilibrium with this compound.", "search": "One Co atom was replaced in each of 3 of its planes. At each site, PET-MAD relaxed 32 starts up to 1.5 Å off the site, and DFT the lowest one or two that stayed within 2.4 Å of it and left the other atoms on theirs. Any structure in which whole planes of the film had slid was set aside, even if lower, since these values are for the unfaulted film. The guest may be lower between the atoms, on top of the face, or where a neighbour has filled the site, none of which is sought here, and nor is any barrier.", "known_errors": ["Our check against measurements, mostly quoted ones, had only lone atoms in pure metals, with no halogen and only two on a lattice site. It added the interstitials' zero-point energies. For the deepest H's energy against the enthalpy of solution in the bulk, in 14 cases (H), rev-vdW-DF2 was off by a mean 0.11 eV (24% of their mean size), and by 21% in the changes between them, which met our mark. The first figure is 42% in RPBE, 52% in BEEF-vdW and 23% in r²SCAN+rVV10. For the face's state against the deepest, beside the enthalpy of segregation, in 15 cases (C, S, Si and H), rev-vdW-DF2 was off by a mean 0.29 eV (23% of their mean size), and by 56% in the changes between them, which missed our mark. The first figure is 25% in RPBE, 25% in BEEF-vdW and 30% in r²SCAN+rVV10. Those on a lattice site were off by 0.70 eV (50%) and 0.75 eV (79%), against measurements that we had marked beforehand as weak.", "In random samples, the differences between a case's states and tops moved by a mean 0.01 eV (1% of their mean size) and at most 0.10 eV, in 174 cases, with two more k-points each way in rev-vdW-DF2. Lone atoms' formation energies then moved by a mean 0.01 eV (1% of their mean size) and at most 0.14 eV, in 171 cases. The Bader charges' grid wasn't tested.", "Our DFT code, a second code with its own datasets, differed on the energies between states and tops by a mean 0.02 eV (1% of their mean size) and at most 0.14 eV, in 122 cases, and in r²SCAN+rVV10 by a mean 0.02 eV (1% of their mean size) and at most 0.15 eV, in 122 cases. It didn't repeat the formation energies.", "On lattice sites, a larger slab moved those differences in rev-vdW-DF2 by a mean 0.11 eV (13% of their mean size) and at most 0.53 eV, in 18 cases, and the formation energies by a mean 0.09 eV (5% of their mean size) and at most 0.59 eV, in 20 cases.", "Between the atoms, a larger slab moved those differences in rev-vdW-DF2 by a mean 0.08 eV (4% of their mean size) and at most 0.37 eV, in 9 cases, and the formation energies by a mean 0.05 eV (4% of their mean size) and at most 0.20 eV, in 9 cases.", "With three times the starts, on the same potential, 1 of 119 states and 1 of 15 tops were new or over 0.05 eV lower."], "sites": [{"site_under_the_outermost_atoms_Å": 0.2, "the_guest_lies": "beside or over the vacancy, rather than in it", "formation_energy_eV": {"rev-vdW-DF2": -0.32, "RPBE": 0.2, "BEEF-vdW": -0.07, "r²SCAN+rVV10": -0.43, "range": "0.63 eV, 247% of their mean size", "signs": "differ"}, "energy_over_that_at_4.1_Å_eV": {"rev-vdW-DF2": -1.92, "RPBE": -1.96, "BEEF-vdW": -2.04, "r²SCAN+rVV10": -2.24, "range": "0.32 eV, 16% of their mean size", "signs": "agree"}, "in_rev-vdW-DF2": {"move_off_the_site_Å": 1.52, "height_over_the_clean_face's_outermost_atoms_Å": 0.54, "nearest_neighbours_Å": {"Al": [1.89, 1.89], "Co": [1.93]}, "bader_charge_e": -1.48, "largest_move_of_a_film_atom_Å": 0.27, "it_and_its_neighbours_Å": "O 0.00 0.00 0.54; Al -1.71 -0.61 0.01; Al 1.72 0.58 0.02; Co 0.60 -1.68 -0.21"}}, {"site_under_the_outermost_atoms_Å": 2.1, "the_guest_lies": "beside or over the vacancy, rather than in it", "formation_energy_eV": {"rev-vdW-DF2": 1.26, "RPBE": 1.81, "BEEF-vdW": 1.6, "r²SCAN+rVV10": 1.45, "range": "0.55 eV, 36% of their mean size", "signs": "agree"}, "energy_over_that_at_4.1_Å_eV": {"rev-vdW-DF2": -0.34, "RPBE": -0.36, "BEEF-vdW": -0.37, "r²SCAN+rVV10": -0.36, "range": "0.03 eV, 8% of their mean size", "signs": "agree"}, "in_rev-vdW-DF2": {"move_off_the_site_Å": 1.13, "height_over_the_clean_face's_outermost_atoms_Å": -2.06, "nearest_neighbours_Å": {"Co": [1.94], "Al": [1.97, 1.97, 2.0, 2.03]}, "bader_charge_e": -1.64, "largest_move_of_a_film_atom_Å": 0.23, "it_and_its_neighbours_Å": "O 0.00 0.00 -2.06; Co 0.65 -1.83 -2.10; Al 1.92 0.42 -2.09; Al -1.77 -0.87 -2.10; Al 0.08 -0.23 -4.05; Al 0.08 -0.21 -0.05"}}, {"site_under_the_outermost_atoms_Å": 4.1, "the_guest_lies": "beside or over the vacancy, rather than in it", "formation_energy_eV": {"rev-vdW-DF2": 1.6, "RPBE": 2.17, "BEEF-vdW": 1.97, "r²SCAN+rVV10": 1.81, "range": "0.57 eV, 30% of their mean size", "signs": "agree"}, "in_rev-vdW-DF2": {"move_off_the_site_Å": 1.17, "height_over_the_clean_face's_outermost_atoms_Å": -3.3, "nearest_neighbours_Å": {"Co": [1.94], "Al": [1.96, 1.97, 1.97, 1.97]}, "bader_charge_e": -1.67, "largest_move_of_a_film_atom_Å": 0.28, "it_and_its_neighbours_Å": "O 0.00 0.00 -3.30; Co 1.27 0.46 -1.91; Al -1.25 1.02 -2.17; Al -0.33 -1.58 -2.18; Al 0.61 1.68 -4.12; Al 1.53 -0.93 -4.12"}}], "doubts": ["Some of these results are doubtful; see the notes after them."], "notes_on_the_results": {"doubts": ["The state at 0.2 Å isn't the lowest that was found. A structure with the guest over 2.4 Å from the site lies 0.31 eV lower, in rev-vdW-DF2 on the structures' mesh, and such structures weren't sought for themselves.", "The state at 2.1 Å isn't the lowest that was found. A structure with the guest over 2.4 Å from the site lies 1.26 eV lower, in rev-vdW-DF2 on the structures' mesh, and such structures weren't sought for themselves."]}, "run_times": ["rev-vdW-DF2 single points on a crystal at several volumes in VASP, 2 runs (2 atoms): 338 to 432 s each on 16 vCPUs (AMD EPYC).", "RPBE single points on a crystal at several volumes in VASP, 2 runs (2 atoms): 24 to 76 s each on 16 vCPUs (AMD EPYC).", "BEEF-vdW single points on a crystal at several volumes in VASP, 2 runs (2 atoms): 388 to 399 s each on 16 vCPUs (AMD EPYC).", "r²SCAN+rVV10 single points on a crystal at several volumes in VASP, 2 runs (2 atoms): 83 to 214 s each on 16 vCPUs (AMD EPYC).", "a search with the learned potential PET-MAD, 4 runs (72 atoms): 66 to 298 s each on 16 vCPUs (AMD EPYC).", "rev-vdW-DF2 relaxation of a slab in VASP, with the learned potential PET-MAD choosing the steps, 9 runs (72 atoms): 453 to 1,196 s each on 16 vCPUs (AMD EPYC, Intel Xeon).", "rev-vdW-DF2 single point on a slab in VASP, with Bader's charges by critic2, 5 runs (72 atoms): 585 to 781 s each on 16 vCPUs (AMD EPYC).", "RPBE, BEEF-vdW and r²SCAN+rVV10 single points on a slab in VASP, 4 runs (72 atoms): 3,069 to 3,975 s each on 16 vCPUs (AMD EPYC, Intel Xeon).", "rev-vdW-DF2 test for spin in VASP, 4 runs (72 atoms): 2,629 to 14,118 s each on 16 vCPUs (AMD EPYC, Intel Xeon).", "rev-vdW-DF2 relaxation of a molecule, and its single points in four functionals, in VASP, 2 runs (2 to 3 atoms): 132 to 209 s each on 16 vCPUs (AMD EPYC)."]}